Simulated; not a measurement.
{"formula": "Cs2MnAlTe4", "space_group": "Fddd", "property": "magnetic ground state among collinear orders", "method": {"name": "r²SCAN+rVV10", "program": "dft", "known_error": "On insulators without a U in our tests, it told rightly whether a magnet has a net moment or is an antiferromagnet in 124 of 135, missed measured ordered moments by 0.4 μB on average, and gave an order to 9 of 22 that really have none. Its competing phases and elements may have used any of our builds. Put on one zero, their energies agreed within 0.13 meV per atom in nine of ten, but about one magnetic run in fifty ended in another state."}, "notes": ["The moments are spins alone, and a site's is that within a sphere whose radius is about 0.4 of its atom's shortest bond.", "The values with spin–orbit coupling rest on a further run, with no atom moved and the spins started along c. All the others leave it out."], "caution": "Some of these results are doubtful; see the notes after them.", "values": {"magnetic_order": "antiferromagnetic", "kind_of_order_is_decided_in_this_method": true, "net_moment_μB_per_formula_unit": 0.0, "site_moments_μB": {"Mn": [3.96, -3.96], "Te": [0.04, -0.04]}, "with_spin_orbit": {"sizes_of_spin_moments_μB": {"Mn": 3.97}}, "without_it_on_the_same_k_points": {"sizes_of_spin_moments_μB": {"Mn": 3.96}}, "list_of_orders": [{"order": "the ground state's order (spins opposed in all of the Mn–Mn pairs at 6.70 Å, half at 7.54 Å and 1/4 at 7.77 Å)", "energy_meV_per_magnetic_atom": -4.0}, {"order": "spins opposed in all of the Mn–Mn pairs at 6.70 Å, half at 7.54 Å and 3/4 at 7.77 Å", "energy_meV_per_magnetic_atom": -1.6}, {"order": "parallel spins", "energy_meV_per_magnetic_atom": 0}, {"order": "spins opposed in none of the Mn–Mn pairs at 6.70 Å, none at 7.54 Å and half at 7.77 Å", "energy_meV_per_magnetic_atom": 9.0}]}, "structure": {"origin_choice": 2, "cell": {"a": 6.732, "b": 13.377, "c": 27.324}, "sites": [["Cs", "16g", 0.125, 0.125, 0.443], ["Mn", "8a", 0.125, 0.125, 0.125], ["Al", "8b", 0.125, 0.125, 0.625], ["Te", "32h", 0.1223, 0.2821, 0.9335]], "relaxed_in": "r²SCAN+rVV10", "starting_structure": "a calculated one from the Alexandria database"}, "ground_state": {"method": "r²SCAN+rVV10", "program": "dft", "energy_above_hull_meV_per_atom": 64}, "notes_on_the_results": {"notes": ["By their coarse meshes of k-points, the list's energies can be several meV off.", "Spins are opposed in all of the Mn–Mn pairs at 6.73 Å and in half at 7.49 Å. The spins form (111) layers 1.5 to 4.4 Å apart, two up and two down. With its spins parallel, the net moment is 4.00 μB per formula unit, which counts the spin outside the spheres too.", "This is the lowest state found from seven collinear starts. The list's distances and energies, per Mn, are from rougher runs with fewer k-points, on the structure relaxed from parallel spins. With the two compared states relaxed and with the full k-points, this state lies 9.1 meV per Mn below parallel spins. The list leaves out further states, from +14.9 up.", "The ground state's band edges weren't searched for again with spin–orbit coupling, so its gap with that may be too wide.", "Calculated moments can open a gap as narrow as this crystal's in one that is really a metal, as r²SCAN's do in TaSe₂, though a real gap may also be wider."]}}